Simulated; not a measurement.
{"formula": "GaMoO4F", "space_group": "P4/nmm", "property": "Seebeck coefficient against doping and temperature", "of": {"carriers": "holes"}, "method": {"name": "Boltzmann equation at a constant relaxation time, on r²SCAN's bands with spin–orbit coupling", "program": "The DFT code and BoltzTraP2 26.3.1", "known_error": "In our only tests with gaps over 1 eV in r²SCAN, on three oxides and TiCoSb, whose gaps reach 2.2 eV, it fell short of all 14 measured coefficients, typically by a third."}, "notes": ["BoltzTraP2 interpolated the bands from 84 k-points that symmetry leaves distinct, and misses further points near the edges by about 1 meV.", "Each mass is that of one parabolic band with as many holes and the same conductivity or Seebeck coefficient.", "The values without an axis are for grains of all orientations side by side.", "While one sign of carrier conducts, the coefficient depends on how the relaxation time changes with energy, and not on its length. The second set of values has scattering in proportion to the density of states, which in doped crystals missed measurements by more, nearly always falling short, and sometimes had the wrong sign.", "Doping only moves the Fermi level in the static crystal's bands, which is crude at 10²¹ per cm³. Phonon drag and polarons are left out, and whether the crystal can be so doped or so heated isn't calculated.", "The remaining notes are on the crystal's structure and ground state.", "In a wide-gap oxide of Ti, V, Nb, Ta, Mo or W, the gap in r²SCAN is typically 0 to 15% below the measured edge of absorption, by our tests."], "structure": {"origin_choice": 2, "cell": {"a": 6.774, "c": 3.977}, "sites": [["Ga", "2c", 0.25, 0.25, 0.2578], ["Mo", "2a", 0.75, 0.25, 0], ["O", "8i", 0.25, 0.5345, 0.2478], ["F", "2c", 0.25, 0.25, 0.7467]], "relaxed_in": "r²SCAN", "starting_structure": "a calculated one from the Open Quantum Materials Database"}, "values": {"net_doping_per_cm3": [1e+18, 1e+19, 1e+20, 1e+21], "seebeck_coefficient_microvolt_per_K": {"300 K": [606, 408, 218, 86], "600 K": [714, 516, 321, 153], "900 K": [777, 579, 382, 197]}, "seebeck_coefficient_with_scattering_by_density_of_states_microvolt_per_K": {"300 K": [551, 354, 168, 27], "600 K": [639, 440, 245, 70], "900 K": [696, 497, 300, 114]}, "seebeck_coefficient_by_axis_microvolt_per_K": {"a": {"300 K": [608, 411, 220, 91], "600 K": [721, 523, 328, 160], "900 K": [784, 586, 389, 203]}, "c": {"300 K": [601, 403, 212, 72], "600 K": [698, 500, 305, 133], "900 K": [758, 560, 363, 178]}}, "conductivity_over_relaxation_time_1e18_per_ohm_m_s": {"300 K": [0.011, 0.11, 1.1, 10], "600 K": [0.01, 0.1, 1.0, 9.2], "900 K": [0.0083, 0.083, 0.82, 7.4]}, "conductivity_over_relaxation_time_by_axis_1e18_per_ohm_m_s": {"a": {"300 K": [0.012, 0.12, 1.1, 11], "600 K": [0.011, 0.11, 1.1, 9.9], "900 K": [0.0089, 0.089, 0.89, 8.2]}, "c": {"300 K": [0.011, 0.11, 1.1, 9.4], "600 K": [0.0094, 0.094, 0.92, 7.6], "900 K": [0.007, 0.069, 0.68, 5.8]}}, "fermi_level_below_the_valence_band_top_eV": {"300 K": [-0.12, -0.06, 0.01, 0.14], "600 K": [-0.29, -0.18, -0.05, 0.1], "900 K": [-0.51, -0.33, -0.15, 0.05]}, "conductivity_mass_in_electron_masses": {"300 K": [2.5, 2.5, 2.5, 2.7], "600 K": [2.7, 2.7, 2.8, 3.1], "900 K": [3.4, 3.4, 3.4, 3.8]}, "seebeck_mass_in_electron_masses": {"300 K": [2.4, 2.4, 2.4, 3.0], "600 K": [2.8, 2.8, 2.8, 3.1], "900 K": [3.0, 3.0, 3.0, 3.1]}, "highest_power_factor_over_relaxation_time_1e10_W_per_m_K2_s": {"300 K": 7.7, "600 K": 21, "900 K": 29}, "doping_at_that_power_factor_per_cm3": {"300 K": 1e+21, "600 K": 1e+21, "900 K": 1e+21}, "seebeck_coefficient_at_that_power_factor_microvolt_per_K": {"300 K": 86, "600 K": 153, "900 K": 197}, "with_a_coefficient_of_at_least_100_microvolt_per_K": {"highest_power_factor_over_relaxation_time_1e10_W_per_m_K2_s": {"300 K": 6.9}, "doping_at_that_power_factor_per_cm3": {"300 K": 6e+20}, "seebeck_coefficient_at_that_power_factor_microvolt_per_K": {"300 K": 101}}, "gap_of_these_bands_eV": 3.42}, "ground_state": {"method": "r²SCAN", "program": "dft", "energy_above_hull_meV_per_atom": 19, "magnetic_order": "none"}, "notes_on_the_results": {"notes": ["The bands have a gap of 3.42 eV, against a gap of 3.42 eV without spin–orbit coupling.", "Within 0.3 eV of their top, the valence bands have maxima at Γ (one valley) and at A (one valley, shared by 2 bands, 0.18 eV lower). Valleys with a barrier of under 15 meV between them count as one.", "The highest power factor is sought among the dopings of 10¹⁷ to 10²¹ per cm³ that give the coefficient the carriers' own sign, and leave the Fermi level within 0.5 eV of the gap. At 300, 600 and 900 K it is still rising at one of those limits. At 300 K its coefficient is under 100 μV/K in size, so the carriers' own conduction of heat would leave a poor thermoelectric."]}, "run_times": {"this_property": ["r²SCAN+SOC single point with band energies, 2 runs (14 atoms, 48 k-points): 6 s (bands at 33 k-points) and 11 s (bands at 87 k-points) on 16 vCPUs (AMD EPYC).", "BoltzTraP2, band interpolation and Boltzmann transport (14 atoms, 14 bands, 84 irreducible k-points): 5 s on 4 vCPUs (Intel Xeon).", "BoltzTraP2, band interpolation and search for valleys (14 atoms, 14 bands, 84 irreducible k-points): 2 s on 4 vCPUs (Intel Xeon).", "Together these used 5.0 vCPU-minutes."]}}